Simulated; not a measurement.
{"title": "Selective deposition: MoCl₅ [molybdenum pentachloride] on a layer of the inhibitor SiPh(OMe)₃ [trimethoxy(phenyl)silane] on bare W(110)", "layer": {"molecules_in_the_full_cell": 2, "molecules_per_nm2": 1.3, "note": "The layer is taken as given here, whether or not it would form and last at a process's temperature."}, "notation": "A star marks what is bound to the surface, and an inhibitor's group is written as its formula in square brackets.", "series": [{"series": "Selective deposition: MoCl₅ [molybdenum pentachloride] on a layer of SiPh(OMe)₃ [trimethoxy(phenyl)silane] on each surface", "what_changes": "the surface"}, {"series": "Selective deposition: each precursor on a layer of SiPh(OMe)₃ [trimethoxy(phenyl)silane] on bare W(110)", "what_changes": "the precursor"}, {"series": "Selective deposition: MoCl₅ [molybdenum pentachloride] on a layer of each inhibitor on bare W(110)", "what_changes": "the inhibitor"}], "method": {"slab": "The slab was cut from the bulk crystal, with 4 atomic layers. The lowest 2 are held at the bulk's places. Its pattern was then repeated in a wider cell. Learned potentials proposed the layer's packing. For this record DFT relaxed all but the 42 held atoms of the slab's 136 (W₈₄Si₂C₁₈H₂₆O₆), in a periodic cell of 12.94 by 12.94 Å at 118° (1.48 nm²) that is 25 Å high. Those atoms and that height are the full layer's.", "dft": "Plane-wave PAW DFT, with a cutoff of 540 eV (around which the plane waves fade out), a 2×2 mesh of k-points shifted from Γ by 0.5 and 0.5 of a step, Gaussian smearing of 0.2 eV and a dipole correction. Each gas is one molecule in a box, at the same cutoff. Structures were converged on r²SCAN+rVV10's own forces, to 0.05 eV/Å, or at worst 0.1, unless a doubt says otherwise, by our optimiser, in which a learned potential only chooses the next point. Each energy is then a single point with a search for lower electronic states, magnetic ones included. The values in optB88-vdW and rev-vdW-DF2 are such single points on r²SCAN+rVV10's structures, and not those methods' own minima or saddles.", "search": "The structures were proposed by the potential PET-MAD (PET-MAD-S 1.6, learned from r²SCAN without spin), with D3(BJ) added. For binding, the whole precursor was dropped on the layer from up to 32 starts, and the lowest were briefly annealed with the layer. A reaction's own start counts as bound too, unless the potential's way in to it has a hump that would hinder it. A lower start behind such a hump is noted, or listed as a reaction if it binds by over 1.8 eV. Each search's energies count from the lowest, in DFT, of a few forms of the layer alone, among them any lower one that it had itself made. These reactions were searched, unless a note says otherwise: the sort that is fastest on the clean face and up to two others, at the roomiest places that the layer leaves, and the likeliest of a few sorts of attack on the inhibitor. For each, the precursor was lowered into the layer from up to 32 starts, held with its bonds half made, and annealed. The lowest structures were climbed to saddles, or scanned along those bonds. Where the top was low, the precursor was also drawn back out by stages, to look for a higher point on its way in. DFT then converged the best path's top and its products, but didn't follow the path between them. A saddle has a negative curvature in DFT along the reacting bonds, and may have soft unstable motions besides. Where none was reached, the top is a structure that springs held, without the springs' energy, which can lie above or below the true saddle. Where the way in has a top too, the values are for the one whose free energy at 500 K is estimated to be higher, and each rate takes whichever is higher by its own method and temperature. A second learned potential also annealed some of the best structures, and its structure is used where DFT found that clearly lower. A lower pose or path, or another reaction altogether, may exist.", "states": "All of these are r²SCAN+rVV10's, unless a key names another method. An atom's number is its place in the cell, and a bonded neighbour is any atom within about 1.3 times the sum of the covalent radii, which at a saddle can be a mere contact. Energies count from the surface before the step, with any arriving gas far away. Atoms' moments are Hirshfeld's. The dipole is the whole cell's, and is positive where its positive end is on top. The room above a site is the mean distance to the inhibitors' nearest heavy atom from points 1.5, 3 and 4.5 Å above it, each counted up to 6 Å. Positions are those of the precursor and the atoms that hold it, with the vacuum along +z.", "rates": "Rates are by transition-state theory, from each named method's energies on r²SCAN+rVV10's structures, with a value for each temperature. The spread is the range of the methods' logarithms. rev-vdW-DF2 and optB88-vdW are close kin, so their agreement shows little. Gases are ideal, with their translation, rigid rotation, symmetry number and spin. Vibrations from the clean face are r²SCAN+rVV10's harmonic ones for the same sort of state without the inhibitor, so they leave out any entropy that crowding takes. Estimated vibrations come from a rule of ours, which turns a gas's rigid motions into soft vibrations and is fitted to calculated ones, so their prefactors are only typical ones. On 919 calculated states, most of them outside that fit, it misses the free energy's thermal part by 12% on average (about 13-fold in a rate at 280 °C), and by far more with bulky ligands, so it's shifted to match a like calculated state where there is one. Every site is taken to cover 0.2 nm², to match the calculated one, to ignore its neighbours and to trap each molecule that strikes it while it's empty. Desorption follows from that by detailed balance. “At once” marks a constant over kT/h, about 10¹³ s⁻¹, where this theory fails and no spread is given. A reaction's rate is how fast an unreacted site is converted for good, if that were its only reaction. A product can fall back until its by-product leaves, or until a further step uses it up, which is assumed to take a second. Only the time that a site spends unreacted is counted, so a rate can exceed that step's. The rate includes the wait for a molecule, so it can't exceed the collisions, and methods that all reach that limit may still differ on the barrier. Tunnelling, other conformers and a weakly bound molecule's free gliding are left out, so the spread isn't the whole error. These are single steps on an ideal face, and not rates of growth."}, "known_errors": ["This method's transition states missed our check against measurements: r²SCAN+rVV10 put 18 of 19, mostly of small molecules on silicon and metals, lower against the gas than experiments do, and was off by 0.38 eV on average (76% of their mean size, or 3.7 decades in a rate at 250 °C), and rev-vdW-DF2 by 0.30 eV (59%). A second check judged r²SCAN+rVV10's mean errors by pass marks that we fixed beforehand. Its measurements are mostly of small molecules, and its desorptions mostly of weakly bound ones, near 200 K. The 55 free-energy barriers to desorption from metals were 22% off, mostly too high, which passes, but is no better than guessing one value for all (rev-vdW-DF2 was 30% off, mostly too low, and misses). Without Au and Ag r²SCAN+rVV10's error is 32%, which would miss. The 31 on bare oxides and graphite were 18% off, which passes (rev-vdW-DF2 was 29% off, and misses). The 20 prefactors of desorption were 1.5 decades off, mostly too high, which only just passes, but is no better than guessing one value for all. The 16 free-energy barriers to a first reaction on metals were 26% off, mostly too low, which misses (rev-vdW-DF2 was 26% off, mostly too low, and misses). The 14 free-energy barriers to a layer's decomposition on metals were 51% off, mostly too high, which misses, and is no better than guessing one value for all (rev-vdW-DF2 was 50% off, and misses). The worst was four times too high, in a perfect layer that left its fragments no free site, and 3 more layers gave no value. The 10 chances that a precursor reacts at a collision were 4.2 decades off, too high in 8, which misses, and is no better than guessing one value for all (rev-vdW-DF2 was 4.0 decades off, too high in 8, and misses). About half of those references are our estimates from the dose that saturates a face, whereas the calculation is for its best site. The 12 chances that H₂ or CH₄ reacts at a collision with a metal were 1.6 decades off, too high in 12, which passes (rev-vdW-DF2 was 1.0 decades off, too high in 10, and passes). The 43 full layers' densities were 27% off, which misses. On metals the outcome was right for 42 of 43 molecules that react on heating, and 18 of 27 that leave whole, which misses. Another 5 of its slowest cases hadn't ended. No rate was checked for a precursor of Mo, Ru or Hf, on a native oxide, or for any precursor on a layer.", "The layer is one packing in a small periodic cell, on an ideal slab, and a missing molecule repeats in every cell. A real layer has a range of gaps, and boundaries and dirt, and can spread aside to make room. A co-reactant can also change it, as by hydrolysing a silane's remaining ligands. So these numbers don't say whether a real film grows. No barrier in a layer has been checked against a measurement.", "Forty cases on layers were searched again, from another seed and with twice the effort. In r²SCAN+rVV10, 76 bound states moved by 0.06 eV on average (5% of the binding), and three were lower by 0.2 to 0.9 eV. 126 reactions' tops moved by 0.15 eV (13% of their mean distance from the gas's level): 12 were lower by 0.2 to 1.3 eV, and 14 higher by 0.2 to 1.0. So the fastest rate at 250 °C moved over a hundredfold on 17 of 75 faces. Both searches share their potentials and their rules for sites, and can miss the same path.", "Outside the rates, energies are electronic ones, extrapolated to no smearing, with no zero-point, thermal or entropy terms and no spin–orbit coupling. They hold for this slab and coverage, and the slab's size wasn't varied for this case.", "These are calculated steps on ideal slabs, and no forecast of whether or where a film grows, even where the methods agree. A rule that we built on such steps called 22 of 50 published cases of selective deposition rightly (44%), where always saying “no selectivity” gets 25."], "doubts": ["Some of these results are doubtful; see the notes after them."], "on_the_full_layer": {"the_layer_alone": {"room_above_the_roomiest_site_Å": 3.7, "work_function_eV": 3.05, "dipole_e_Å": 1.64}, "binding": {"value": {"quantity": "adsorption energy of the whole precursor, which is negative where it binds", "eV": {"r²SCAN+rVV10": -3.8, "optB88-vdW": -3.24, "rev-vdW-DF2": -3.01}, "agreement": "The slab's 3 methods with dispersion agree on the sign, and span 0.79 eV, or 21% of r²SCAN+rVV10's value."}, "held_by": "bonding of its Cl to the face's W", "shortest_distances_Å": {"its Cl to the face's W": 2.53}, "height_of_its_Mo_above_the_undisturbed_layer's_highest_heavy_atom_Å": -1.3, "bader_charge_of_the_bound_molecule_e": -1.57}, "reactions": [{"sort": "scission of its Mo–Cl bond", "equation": "MoCl₅ → MoCl₄* + Cl*", "outcome": "Its products didn't keep their bonds as DFT relaxed them."}], "not_searched": ["No further reaction was searched, since in the learned potential the precursor reacts freely with the face itself."], "note_on_the_rates": "The bound precursor hardly leaves at these temperatures, so its metal is taken up however slowly it then reacts.", "rates": {"celsius": [250, 400, 550], "gas_pressure_Pa": 10, "log10_collisions_with_a_site_per_second": [4.1, 4.1, 4.0], "the_whole_molecule": {"vibrations": "estimated", "entropy_of_adsorption_J_per_mol_K_at_400_C_and_1_bar": -207, "desorption": {"log10_prefactor_per_second_at_400_C": 18.7, "arrhenius_activation_energy_eV_at_400_C": {"r²SCAN+rVV10": 3.72, "rev-vdW-DF2": 2.93, "optB88-vdW": 3.16}, "log10_rate_constant_per_second": {"r²SCAN+rVV10": [-17.2, -9.2, -4.1], "rev-vdW-DF2": [-9.6, -3.3, 0.7], "optB88-vdW": [-11.8, -5.0, -0.7], "spread": [7.6, 5.9, 4.8]}}, "log10_share_of_sites_taken_if_it_did_not_react": {"r²SCAN+rVV10": [0.0, 0.0, 0.0], "rev-vdW-DF2": [0.0, 0.0, 0.0], "optB88-vdW": [0.0, 0.0, 0.0], "spread": [0.0, 0.0, 0.0]}}}, "notes_on_the_results": {"doubts": ["No reaction with lasting products was found, which doesn't show that there is none."]}}, "on_the_layer_with_one_molecule_missing": {"the_layer_alone": {"room_above_the_roomiest_site_Å": 4.6, "work_function_eV": 3.58, "dipole_e_Å": 1.2}, "binding": {"value": {"quantity": "adsorption energy of the whole precursor, which is negative where it binds", "eV": {"r²SCAN+rVV10": -6.9, "optB88-vdW": -6.19, "rev-vdW-DF2": -6.26}, "agreement": "The slab's 3 methods with dispersion agree on the sign, and span 0.71 eV, or 10% of r²SCAN+rVV10's value."}, "held_by": "bonding of its Mo to the face's W and bonding of its Cl to the face's W", "shortest_distances_Å": {"its Cl to the face's W": 2.43, "its Mo to the face's W": 2.61}, "height_of_its_Mo_above_the_undisturbed_layer's_highest_heavy_atom_Å": -3.1, "bader_charge_of_the_bound_molecule_e": -1.82}, "reactions": [{"sort": "scission of its Mo–Cl bond", "equation": "MoCl₅ → MoCl₄* + Cl*", "outcome": "DFT converged a saddle. On the way in between the inhibitors, the potential found no hump that lay above both its own top of the reaction and a level 1.1 eV under the gas.", "doubts": ["Some of these results are doubtful; see the notes after them."], "values": [{"quantity": "energy of the saddle, from the layer and the gas apart", "eV": {"r²SCAN+rVV10": -6.76, "optB88-vdW": -6.07, "rev-vdW-DF2": -6.15}, "agreement": "The slab's 3 methods with dispersion agree on the sign, and span 0.69 eV, or 10% of r²SCAN+rVV10's value."}, {"quantity": "barrier, from the bound precursor to the saddle", "eV": {"r²SCAN+rVV10": 0.14, "optB88-vdW": 0.12, "rev-vdW-DF2": 0.11}, "agreement": "The slab's 3 methods with dispersion span 0.03 eV, or 21% of r²SCAN+rVV10's value."}, {"quantity": "that top less the same reaction's on the clean face, each from its own reactants apart, in its own cell and at its own best site, which needn't be the same one", "eV": {"r²SCAN+rVV10": 0.0, "optB88-vdW": -0.07, "rev-vdW-DF2": -0.01}, "agreement": "The slab's 3 methods with dispersion span 0.07 eV."}, {"quantity": "reaction energy with all the products on the surface, from the layer and the gas apart", "eV": {"r²SCAN+rVV10": -6.88, "optB88-vdW": -6.12, "rev-vdW-DF2": -6.2}, "agreement": "The slab's 3 methods with dispersion agree on the sign, and span 0.76 eV, or 11% of r²SCAN+rVV10's value."}], "states": [{"state": "the reaction's top", "energy_eV": -6.76, "lengths_Å": {"Mo111–Cl112": 2.78, "Mo111–W72": 2.78, "Cl112–W71": 2.79}, "height_of_its_Mo_above_the_undisturbed_layer's_highest_heavy_atom_Å": -3.2, "bonded_neighbours_Å": {"W71": "10 W at 2.68 to 3.19, Cl112 2.79", "W72": "Cl112 2.47, 10 W at 2.64 to 3.19, Mo111 2.78", "Mo111": "Cl115 2.40, Cl114 2.46, Cl116 2.49, Cl113 2.51, Cl112 2.78, W76 2.71, W72 2.78, W73 2.79, W77 3.36", "Cl112": "W72 2.47, W71 2.79, W67 2.96, Mo111 2.78"}, "bader_charges_e": {"W71": 0.06, "W72": 0.21, "Mo111": 1.08, "Cl112": -0.62}, "moments_muB": {"cell": 0.79, "W71": 0.0, "W72": -0.04, "Mo111": 0.82, "Cl112": 0.0}, "work_function_eV": 4.32, "dipole_e_Å": 0.6}, {"state": "the products on the surface", "energy_eV": -6.88, "lengths_Å": {"Mo111–Cl112": 3.84, "Mo111–W72": 3.13, "Cl112–W71": 2.57}, "height_of_its_Mo_above_the_undisturbed_layer's_highest_heavy_atom_Å": -3.2, "bonded_neighbours_Å": {"W71": "Cl112 2.57, 10 W at 2.68 to 3.16", "W72": "Cl112 2.52, 10 W at 2.64 to 3.18, Mo111 3.13", "Mo111": "Cl115 2.39, Cl116 2.46, Cl114 2.54, Cl113 2.84, W73 2.61, W76 2.68, W77 2.90, W72 3.13", "Cl112": "W72 2.52, W71 2.57, W67 2.59"}, "bader_charges_e": {"W71": 0.1, "W72": 0.23, "Mo111": 0.91, "Cl112": -0.64}, "moments_muB": {"cell": 1.64, "W71": 0.0, "W72": 0.0, "Mo111": 1.41, "Cl112": 0.0}, "work_function_eV": 4.29, "dipole_e_Å": 0.62}], "positions_Å": {"the reaction's top": "W67 -0.78 10.90 12.62; W68 -0.95 13.65 12.63; W71 1.89 9.30 12.66; W72 1.75 12.05 12.57; W73 1.50 14.78 12.68; W75 4.46 10.36 12.66; W76 4.28 13.07 12.65; W77 4.00 15.77 12.81; Mo111 2.68 13.41 14.80; Cl112 1.26 11.02 14.76; Cl113 4.54 11.72 14.85; Cl114 0.38 14.29 14.91; Cl115 2.58 13.11 17.18; Cl116 3.92 15.53 15.27"}, "notes_on_the_results": {"doubts": ["Its saddle wasn't followed down to the reactants and the products.", "Bonds that the equation doesn't show have changed in the products on the surface (Mo111–Cl113 parted), and its energy includes that."]}}], "not_searched": ["No further reaction was searched, since in the learned potential the precursor reacts freely with the face itself."], "note_on_the_rates": "The bound precursor hardly leaves at these temperatures, so its metal is taken up however slowly it then reacts.", "rates": {"celsius": [250, 400, 550], "gas_pressure_Pa": 10, "log10_collisions_with_a_site_per_second": [4.1, 4.1, 4.0], "the_whole_molecule": {"vibrations": "estimated", "entropy_of_adsorption_J_per_mol_K_at_400_C_and_1_bar": -207, "desorption": {"log10_prefactor_per_second_at_400_C": 18.7, "arrhenius_activation_energy_eV_at_400_C": {"r²SCAN+rVV10": 6.82, "rev-vdW-DF2": 6.18, "optB88-vdW": 6.11}, "log10_rate_constant_per_second": {"r²SCAN+rVV10": [-47.0, -32.4, -23.1], "rev-vdW-DF2": [-40.9, -27.6, -19.2], "optB88-vdW": [-40.2, -27.1, -18.7], "spread": [6.8, 5.3, 4.4]}}, "log10_share_of_sites_taken_if_it_did_not_react": {"r²SCAN+rVV10": [0.0, 0.0, 0.0], "rev-vdW-DF2": [0.0, 0.0, 0.0], "optB88-vdW": [0.0, 0.0, 0.0], "spread": [0.0, 0.0, 0.0]}}, "reactions": [{"equation": "MoCl₅ → MoCl₄* + Cl*", "note": "By r²SCAN+rVV10 at 250 °C its product mostly falls back, so its rate rests on the assumed further step, and would be higher if that is quicker, as when its parts move apart on the metal or one of them desorbs.", "vibrations": "from the clean face and estimated", "over_its_transition_state_from_the_bound_molecule": {"log10_prefactor_per_second_at_400_C": 13.2, "arrhenius_activation_energy_eV_at_400_C": {"r²SCAN+rVV10": 0.2, "rev-vdW-DF2": 0.17, "optB88-vdW": 0.18}, "log10_rate_constant_per_second": {"r²SCAN+rVV10": [11.3, 11.7, 12.0], "rev-vdW-DF2": [11.6, 11.9, 12.2], "optB88-vdW": [11.5, 11.9, 12.1], "spread": [0.3, 0.2, 0.2]}}, "log10_reverse_rate_constant_per_second": {"r²SCAN+rVV10": [11.1, 11.4, 11.5], "rev-vdW-DF2": [11.7, 11.8, 11.9], "optB88-vdW": [11.7, 11.8, 11.9], "spread": [0.6, 0.4, 0.4]}, "log10_rate_of_first_reaching_its_product_per_site_per_second": {"r²SCAN+rVV10": [4.1, 4.1, 4.0], "rev-vdW-DF2": [4.1, 4.1, 4.0], "optB88-vdW": [4.1, 4.1, 4.0], "spread": [0.0, 0.0, 0.0]}, "log10_rate_per_site_per_second": {"r²SCAN+rVV10": [0.2, 0.4, 0.5], "rev-vdW-DF2": [-0.2, 0.1, 0.2], "optB88-vdW": [-0.2, 0.0, 0.2], "spread": [0.4, 0.4, 0.3]}}]}}, "notes_on_the_results": {"doubts": ["Of the full layer's 2 molecules, 1 broke further than its equation says, as it was packed."]}, "run_times": ["annealing of the layer with the learned potential PET-MAD and D3(BJ), 2 runs (110 to 136 atoms): 237 to 757 s each on 16 vCPUs (AMD EPYC).", "search for the precursor's poses on the layer with the learned potential PET-MAD and D3(BJ), 2 runs (116 to 142 atoms): 621 to 1,123 s each on 16 vCPUs (AMD EPYC).", "search for the precursor's reaction in the layer with the learned potential PET-MAD and D3(BJ), 2 runs (116 to 142 atoms): 1,319 to 2,659 s each on 16 vCPUs (AMD EPYC).", "r²SCAN+rVV10 relaxation of a molecule in the DFT code, with the learned potential PET-MAD choosing the steps (6 atoms): 104 s on 8 vCPUs (AMD EPYC).", "r²SCAN+rVV10 single point of a molecule in the DFT code, with a search for lower electronic states (6 atoms): 59 s on 8 vCPUs (AMD EPYC).", "r²SCAN+rVV10 relaxation, with the learned potential PET-MAD choosing the steps, 6 runs (116 to 142 atoms): 454 to 1,100 s each on 32 vCPUs (AMD EPYC, Intel Xeon).", "anneals by molecular dynamics, and relaxations with a learned potential, and not DFT, 3 runs (116 to 142 atoms): 141 to 242 s each on one shared H100.", "r²SCAN+rVV10 single point, with a search for lower electronic states, 4 runs (116 to 142 atoms): 273 to 901 s each on 32 vCPUs (AMD EPYC, Intel Xeon).", "r²SCAN+rVV10 relaxation, with the learned potential PET-MAD choosing the steps, 2 runs (110 to 136 atoms): 58 to 246 s each on 16 vCPUs (AMD EPYC, Intel Xeon).", "r²SCAN+rVV10 single point, with a search for lower electronic states, 2 runs (110 to 136 atoms): 880 to 2,704 s each on 16 vCPUs (AMD EPYC, Intel Xeon).", "rev-vdW-DF2 single point, with a search for lower electronic states, 2 runs (110 to 136 atoms): 461 to 507 s each on 16 vCPUs (AMD EPYC).", "optB88-vdW single point, with a search for lower electronic states, 2 runs (110 to 136 atoms): 364 to 1,371 s each on 16 vCPUs (AMD EPYC, Intel Xeon).", "rev-vdW-DF2 single point of a molecule in the DFT code, with a search for lower electronic states (6 atoms): 35 s on 8 vCPUs (AMD EPYC).", "optB88-vdW single point of a molecule in the DFT code, with a search for lower electronic states (6 atoms): 36 s on 8 vCPUs (AMD EPYC).", "rev-vdW-DF2 single point, with a search for lower electronic states, 4 runs (116 to 142 atoms): 220 to 465 s each on 32 vCPUs (AMD EPYC, Intel Xeon).", "optB88-vdW single point, with a search for lower electronic states, 4 runs (116 to 142 atoms): 216 to 851 s each on 32 vCPUs (Intel Xeon).", "r²SCAN+rVV10 search for a saddle in the DFT code, with the learned potential PET-MAD choosing the steps, 2 runs (116 atoms): 485 to 1,216 s each on 32 vCPUs (AMD EPYC, Intel Xeon)."]}